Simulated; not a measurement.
{"material": "amorphous Si₅₄Al₄₆ oxynitride with 41% N", "family": "silicate glasses and oxynitrides", "design": {"base": "Si", "second": "Al", "second_percent": 46, "third": null, "third_percent": 0, "fourth": null, "fourth_percent": 0, "nitrogen": 41}, "nominal_atomic_percent": {"Al": 18.63, "N": 24.39, "O": 35.1, "Si": 21.87}, "method": "One cell of this glass, which learned potentials quenched from the melt and DFT then relaxed. One cell's values scatter about the glass's. Springs kept the hot anions from pairing. So fast a quench leaves more disorder than a real glass has, and the composition may really crystallise or unmix. VASP then calculated the cells in r²SCAN+rVV10 at one k-point, without spin. A cell counts as relaxed if no force is over 0.15 eV/Å. A learned potential proposes how the ions follow a strain or a field, and directions in which it slides are pinned. That can leave one cell's modulus a fifth too high. The moduli are Voigt's averages, an upper bound. Neighbours are counted within 1.32 times the cation's usual distance to its three nearest anions, and their means are over the cations. The mean bond length averages each kind of bond's median. The formation energy is from the elements' crystals and molecules, whose runs had their own cutoff and k-meshes, with no correction. The electrons' responses are plain r²SCAN's. The spectrum is of independent electrons on a finer mesh, with the empty bands raised by HSE06's shift. Tauc's line is fitted where α is 30,000 to 200,000 per cm, and no gap is given where it ends well below the cells' lowest transitions. The index is at 633 nm, from ε∞ in a finite field, with that spectrum's dispersion.", "check_against_measurements": {"summary": "Against measurements on dense films and bulk glasses of oxides and oxynitrides, this method's mean error, and its root-mean-square error in a change, were: density 1% low and 5% (45 cases); Young's modulus 18% low and 21% (29 cases); index 1% high and 3% (34 cases); dielectric constant κ 3% low and 37% (76 cases); Tauc gap 13% low and 23% (31 cases, and 1 with no value). Over amorphous materials of all sorts, they were 1% high and 2% for 50 bond lengths, and 1% high and 13% for 53 coordination numbers. No formation energy or thermal conductivity was compared.", "properties": {"density": {"bar": "met", "least_change_taken_as_resolved": "12%"}, "Young's modulus": {"bar": "missed, with an error in a change of 21% (23% among films), against a bar of 11% and 64% for predicting no change", "least_change_taken_as_resolved": "26%"}, "refractive index": {"bar": "missed, with an error in a change of 4.1% among films, against a bar of 3.5% and 19% for predicting no change", "least_change_taken_as_resolved": "7%"}, "dielectric constant κ": {"bar": "missed, with an error in a change of 37% (45% among films), against a bar of 15% and 90% for predicting no change", "least_change_taken_as_resolved": "45%"}, "Tauc gap": {"bar": "missed, with an error in a change of 23%, against a bar of 9% and 39% for predicting no change", "least_change_taken_as_resolved": "26%"}, "mean bond length": {"bar": "missed, with an error in a change of 2.7% among films, against a bar of 2% and 22% for predicting no change", "least_change_taken_as_resolved": "4%"}, "mean coordination number": {"bar": "missed, with an error in a change of 13% (15% among films), against a bar of 10% and 69% for predicting no change", "least_change_taken_as_resolved": "17%"}}}, "atoms_in_the_cell": {"Al": 19, "N": 25, "O": 35, "Si": 22}, "density_g_per_cm3": 3.002, "youngs_modulus_gpa": 181.702, "mean_coordination": 4.171, "mean_bond_length_angstrom": 1.765, "formation_energy_ev_per_atom": -2.226, "bulk_modulus_gpa": 124.088, "shear_modulus_gpa": 72.336, "failures": [], "structure_from_the_learned_potential": {"cubic_cell_side_angstrom": 10.415, "positions_angstrom": {"Al": [[1.563, 0.612, 2.492], [4.884, 8.534, 7.778], [9.598, 0.513, 10.207], [9.778, 7.77, 7.944], [3.958, 6.644, 4.961], [5.011, 4.344, 2.02], [8.882, 2.82, 8.338], [5.687, 7.147, 0.634], [0.714, 3.878, 6.479], [9.055, 6.577, 10.414], [7.178, 9.766, 1.643], [3.048, 6.662, 2.312], [6.915, 9.814, 5.647], [10.252, 3.695, 1.231], [1.55, 4.557, 3.933], [7.597, 2.564, 5.42], [5.674, 2.662, 9.606], [9.513, 0.344, 6.962], [7.615, 4.221, 0.344]], "N": [[5.625, 5.811, 5.181], [1.11, 2.912, 4.836], [10.241, 2.018, 9.333], [1.845, 3.39, 7.82], [6.473, 1.062, 2.254], [3.432, 8.127, 3.63], [5.302, 7.126, 9.06], [8.062, 4.506, 5.2], [3.922, 7.354, 6.75], [7.103, 5.432, 7.558], [8.609, 2.023, 3.927], [9.45, 6.777, 6.494], [1.947, 0.251, 4.318], [4.436, 4.715, 7.691], [3.99, 2.814, 2.143], [2.316, 0.656, 8.846], [2.736, 5.761, 9.1], [8.166, 7.714, 8.788], [0.735, 1.268, 6.757], [9.436, 7.635, 1.393], [7.195, 6.076, 0.113], [0.47, 9.626, 0.072], [1.791, 7.202, 1.047], [4.958, 1.746, 8.144], [3.017, 5.499, 3.705]], "O": [[5.703, 9.125, 4.569], [8.546, 0.045, 8.739], [4.14, 0.051, 2.599], [6.222, 1.061, 5.65], [9.588, 4.24, 7.379], [7.512, 6.47, 3.191], [4.396, 9.602, 8.989], [7.437, 3.076, 9.291], [8.005, 9.037, 3.055], [1.284, 8.065, 5.263], [10.378, 4.215, 3.032], [1.571, 3.861, 1.009], [6.84, 9.33, 10.342], [8.487, 1.935, 6.856], [0.154, 6.83, 9.295], [3.51, 3.216, 9.903], [5.877, 3.781, 0.544], [2.306, 1.244, 1.051], [1.076, 9.215, 2.634], [0.255, 9.312, 7.838], [9.908, 7.081, 3.844], [0.909, 5.391, 5.445], [8.662, 0.519, 1.297], [6.334, 4.198, 3.122], [8.608, 9.735, 5.92], [9.398, 4.816, 0.152], [3.511, 1.78, 5.865], [6.466, 9.293, 7.447], [0.299, 1.835, 2.438], [4.539, 6.054, 1.479], [5.914, 3.269, 6.129], [2.274, 8.248, 9.029], [5.648, 8.484, 1.918], [8.481, 3.055, 1.463], [4.856, 1.192, 0.141]], "Si": [[4.815, 9.094, 3.232], [5.027, 1.877, 6.472], [1.406, 9.607, 9.057], [4.017, 0.697, 9.121], [4.015, 6.341, 8.109], [1.905, 1.449, 5.502], [8.541, 5.329, 6.597], [4.866, 1.346, 1.877], [1.209, 1.868, 8.301], [1.97, 8.995, 4.116], [3.067, 4.16, 8.622], [8.015, 1.726, 2.326], [8.667, 7.583, 2.911], [1.745, 6.896, 9.797], [6.911, 6.498, 8.873], [6.914, 5.289, 4.152], [0.535, 8.385, 1.262], [2.761, 2.792, 0.961], [0.159, 6.874, 5.271], [5.74, 4.865, 6.592], [10.165, 2.679, 3.727], [7.445, 9.262, 8.853]]}}, "structure_relaxed_by_dft": {"cubic_cell_side_angstrom": 10.412, "positions_angstrom": {"Al": [[1.538, 0.61, 2.475], [4.883, 8.533, 7.774], [9.605, 0.513, 10.207], [9.781, 7.77, 7.949], [3.956, 6.646, 4.968], [5.021, 4.333, 2.0], [8.889, 2.815, 8.33], [5.67, 7.134, 0.637], [0.717, 3.907, 6.482], [9.035, 6.585, 10.408], [7.177, 9.764, 1.638], [3.04, 6.652, 2.32], [6.917, 9.799, 5.642], [10.245, 3.72, 1.252], [1.542, 4.572, 3.939], [7.595, 2.56, 5.424], [5.698, 2.645, 9.603], [9.516, 0.337, 6.959], [7.617, 4.22, 0.338]], "N": [[5.62, 5.804, 5.168], [1.106, 2.923, 4.846], [10.246, 2.001, 9.308], [1.854, 3.376, 7.796], [6.472, 1.062, 2.252], [3.422, 8.127, 3.631], [5.285, 7.121, 9.066], [8.056, 4.508, 5.199], [3.918, 7.362, 6.749], [7.098, 5.435, 7.555], [8.602, 2.026, 3.931], [9.438, 6.785, 6.495], [1.942, 0.264, 4.297], [4.43, 4.722, 7.674], [3.986, 2.817, 2.144], [2.325, 0.647, 8.835], [2.722, 5.746, 9.089], [8.168, 7.7, 8.802], [0.743, 1.236, 6.744], [9.424, 7.647, 1.392], [7.182, 6.074, 0.121], [0.487, 9.627, 0.08], [1.784, 7.19, 1.057], [4.96, 1.758, 8.14], [3.009, 5.513, 3.728]], "O": [[5.694, 9.122, 4.572], [8.552, 0.034, 8.738], [4.142, 0.045, 2.584], [6.227, 1.048, 5.655], [9.586, 4.241, 7.382], [7.513, 6.476, 3.195], [4.415, 9.608, 8.984], [7.448, 3.075, 9.282], [8.0, 9.047, 3.063], [1.274, 8.086, 5.27], [10.367, 4.231, 3.044], [1.567, 3.867, 1.022], [6.836, 9.327, 10.342], [8.493, 1.93, 6.851], [0.151, 6.833, 9.3], [3.495, 3.206, 9.899], [5.881, 3.775, 0.53], [2.301, 1.24, 1.047], [1.067, 9.208, 2.637], [0.261, 9.305, 7.85], [9.912, 7.087, 3.838], [0.901, 5.404, 5.453], [8.657, 0.522, 1.29], [6.347, 4.199, 3.101], [8.613, 9.723, 5.915], [9.391, 4.826, 0.156], [3.517, 1.77, 5.854], [6.478, 9.268, 7.441], [0.294, 1.854, 2.438], [4.526, 6.036, 1.48], [5.919, 3.263, 6.119], [2.287, 8.233, 9.04], [5.646, 8.471, 1.919], [8.483, 3.057, 1.459], [4.863, 1.197, 0.139]], "Si": [[4.806, 9.087, 3.229], [5.03, 1.873, 6.466], [1.422, 9.596, 9.06], [4.022, 0.704, 9.116], [3.999, 6.344, 8.106], [1.903, 1.448, 5.495], [8.539, 5.331, 6.593], [4.864, 1.351, 1.876], [1.214, 1.855, 8.28], [1.967, 9.003, 4.114], [3.07, 4.146, 8.612], [8.014, 1.727, 2.329], [8.664, 7.591, 2.911], [1.744, 6.879, 9.803], [6.897, 6.492, 8.877], [6.913, 5.286, 4.146], [0.533, 8.382, 1.263], [2.756, 2.792, 0.964], [0.153, 6.891, 5.275], [5.741, 4.863, 6.582], [10.156, 2.688, 3.739], [7.449, 9.252, 8.855]]}}, "run_times": ["melt and quench on the learned potential PET-MAD-S 1.6 (with VASP's single points, to correct its pressure), 6 runs (99 to 101 atoms): 5,293 to 6,398 s each on 4 vCPUs (AMD EPYC).", "r²SCAN+rVV10 relaxation in VASP, 6 runs (99 to 101 atoms): 168 to 325 s each on 16 vCPUs (AMD EPYC, Intel Xeon).", "r²SCAN response to a field in VASP, 4 runs (99 to 101 atoms): 525 to 1,270 s each on 16 vCPUs (AMD EPYC, Intel Xeon).", "r²SCAN+rVV10 force constants in VASP, 4 runs (99 to 101 atoms): 338 to 796 s each on 16 vCPUs (AMD EPYC).", "r²SCAN+rVV10 elastic constants in VASP, 6 runs (99 to 101 atoms): 579 to 731 s each on 16 vCPUs (AMD EPYC, Intel Xeon).", "HSE06 levels in VASP, 4 runs (99 to 101 atoms): 78 to 301 s each on 16 vCPUs (AMD EPYC, Intel Xeon).", "r²SCAN optical spectrum in VASP, 4 runs (99 to 101 atoms): 279 to 508 s each on 16 vCPUs (AMD EPYC, Intel Xeon)."]}